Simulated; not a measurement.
{"formula": "Ba2MgAu3In4", "space_group": "P-4m2", "property": "plasma frequency and Fermi velocity", "method": {"name": "r²SCAN", "program": "The DFT code and BoltzTraP2 26.3.1", "known_error": "In our tests on 28 metals, its plasma frequencies missed the measured ones by 13% in the median and were mostly too high, most of all in the magnets Fe and FeSn, at 1.7 and 2.6 times the measured."}, "notes": ["BoltzTraP2 interpolated the bands from 528 irreducible k-points. The sums over the Fermi surface are at 300 K, without spin–orbit coupling. The plasma frequency is Drude's, unscreened. All electrons are taken to have one mean free path λ, which isn't calculated. Correlations that make electrons heavier are left out."], "values": {"plasma_frequency_eV": 4.56, "rms_fermi_velocity_1e5_m_per_s": 6.26, "resistivity_times_mean_free_path_1e-16_ohm_m2": 15.4, "lowest_plasma_frequency_eV": 3.87, "highest_plasma_frequency_eV": 4.86, "resistivity_times_mean_free_path_along_best_axis_1e-16_ohm_m2": 12.7, "resistivity_times_mean_free_path_along_worst_axis_1e-16_ohm_m2": 26.7}, "structure": {"cell": {"a": 4.746, "c": 11.896}, "sites": [["Ba", "2g", 0, 0.5, 0.2538], ["Mg", "1a", 0, 0, 0], ["Au", "1b", 0.5, 0.5, 0], ["Au", "2g", 0, 0.5, 0.6307], ["In", "1c", 0.5, 0.5, 0.5], ["In", "1d", 0, 0, 0.5], ["In", "2g", 0, 0.5, 0.8652]], "relaxed_in": "r²SCAN", "starting_structure": "a calculated one from the Alexandria database"}, "ground_state": {"method": "r²SCAN", "program": "dft", "energy_above_hull_meV_per_atom": 65, "magnetic_order": "none"}, "notes_on_the_results": {"notes": ["The plasma frequency is 4.86 eV in the ab plane and 3.87 along c, with a root mean square of 4.56. On their own k-mesh, these sums have 0.54 states per eV and atom at the Fermi level.", "The resistivity times λ is 12.7 × 10⁻¹⁶ Ω m² in the ab plane and 26.7 along c, with a harmonic mean of 15.4."]}, "run_times": {"this_property": ["r²SCAN single point with band energies (10 atoms, 196 k-points, bands at 40 k-points): 35 s on 4 vCPUs (AMD EPYC).", "r²SCAN single point with band energies, 6 runs (10 atoms, 196 k-points): from 16 s (bands at 216 k-points) to 50 s (bands at 320 k-points) on 16 vCPUs (AMD EPYC), summing to 3.6 min.", "BoltzTraP2, band interpolation and Boltzmann transport, 4 runs (10 atoms, 9 bands): from 6 s (90 irreducible k-points) to 10 s (216 irreducible k-points) on 4 vCPUs (AMD EPYC), summing to 30 s.", "Together these used 62 vCPU-minutes."]}}